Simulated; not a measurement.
{"formula": "CsRbSiTeSeS", "space_group": "C2/m", "property": "relaxed structure and formation energy", "method": {"name": "r²SCAN+rVV10", "program": "dft"}, "notes": ["A learned potential took the relaxation's first steps, and DFT finished it. No distortion of lower symmetry was looked for, except any that an order of spins or orbitals brings, so the crystal may be unstable against one.", "The values with spin–orbit coupling rest on a further run, with no atom moved. All the others leave it out.", "The hull is built from a list of measured and predicted phases of these elements, in the same method. Most of those were relaxed by a learned potential and then loosely by DFT, which in a few left the potential's cell as it was.", "Our list of phases has no other structure of this formula, so none was compared.", "The gap in r²SCAN+rVV10 is typically 20 to 30% too narrow, by our tests."], "structure": {"cell": {"a": 14.245, "b": 7.263, "c": 10.451, "beta": 127.37}, "sites": [["Cs", "4i", 0.2294, 0, 0.8413], ["Rb", "4i", 0.4257, 0, 0.642], ["Si", "4i", 0.1109, 0, 0.1705], ["Te", "4i", 0.1033, 0, 0.3991], ["Se", "4i", 0.2903, 0, 0.2334], ["S", "4g", 0, 0.2232, 0]], "relaxed_in": "r²SCAN+rVV10", "before_relaxation": {"source": "a calculated one from the Open Quantum Materials Database", "space_group": "C2/m", "cell": {"a": 14.632, "b": 7.412, "c": 10.755, "beta": 127.67}, "sites": [["Cs", "4i", 0.2199, 0, 0.833], ["Rb", "4i", 0.4234, 0, 0.6304], ["Si", "4i", 0.1103, 0, 0.1658], ["Te", "4i", 0.1074, 0, 0.3946], ["Se", "4i", 0.2865, 0, 0.2249], ["S", "4g", 0, 0.2202, 0]]}}, "values": {"formation_energy_eV_per_atom": -1.111, "energy_above_hull_meV_per_atom": 4, "cohesive_energy_eV_per_atom": 3.56, "band_gap_eV": 2.38, "gap_is_direct": false, "least_direct_gap_eV": 2.54, "density_g_per_cm3": 3.75, "volume_Å3_per_atom": 35.81, "magnetic_order": "none", "formation_energy_with_spin_orbit_eV_per_atom": -1.109, "band_gap_with_spin_orbit_eV": 2.31, "least_direct_gap_with_spin_orbit_eV": 2.42, "dimensions_of_bonding": 3, "is_polar": false, "nearest_neighbours_Å": {"Si–S": 2.21, "Si–Se": 2.22, "Si–Te": 2.46, "Rb–Se": 3.42, "Cs–Se": 3.64}, "neighbours": {"Cs": "3 Se (1 at 3.64 and 2 at 3.69 Å), 2 S at 3.73 Å and 2 Te at 3.78 and 3.81 Å", "Rb": "2 Se at 3.42 and 3.46 Å, 3 Te (2 at 3.65 and 1 at 3.66 Å) and 2 S at 3.79 Å", "Si": "2 S at 2.21 Å, 1 Se at 2.22 Å and 1 Te at 2.46 Å [SiS₂SeTe tetrahedron, angles 94 to 116°]", "Te": "1 Si at 2.46 Å, 3 Rb (2 at 3.65 and 1 at 3.66 Å) and 2 Cs at 3.78 and 3.81 Å", "Se": "1 Si at 2.22 Å, 2 Rb at 3.42 and 3.46 Å and 3 Cs (1 at 3.64 and 2 at 3.69 Å)", "S": "2 Si at 2.21 Å (86° apart), 2 Cs at 3.73 Å and 2 Rb at 3.79 Å"}, "shortest_distances_of_other_pairs_Å": {"Si–Si": 3.0}, "lowest_mixture_of_other_formulas": [{"formula": "Cs2SiSe2S", "space_group": "C2/m", "share_of_atoms": 0.3, "formation_energy_eV_per_atom": -1.249, "structure_is_from": "OQMD"}, {"formula": "Rb3SiTe3", "space_group": "C2/m", "share_of_atoms": 0.233, "formation_energy_eV_per_atom": -0.982, "structure_is_by_analogy": true}, {"formula": "Rb2SiSe2S", "space_group": "C2/m", "share_of_atoms": 0.2, "formation_energy_eV_per_atom": -1.211, "structure_is_from": "OQMD"}, {"formula": "Cs2Si2S5", "space_group": "C2/c", "share_of_atoms": 0.15, "formation_energy_eV_per_atom": -1.208, "structure_is_by_analogy": true}, {"formula": "Cs2SiTe4", "space_group": "C2/m", "share_of_atoms": 0.117, "formation_energy_eV_per_atom": -0.753, "structure_is_by_analogy": true}], "energy_above_that_mixture_meV_per_atom": 4}, "notes_on_the_results": {"notes": ["Through its 1 Te, 1 Se and 2 S, Si shares an edge with 1 Si. That count leaves out Cs and Rb.", "The formation energy is relative to bcc Cs, bcc Rb, diamond Si, trigonal Te, trigonal Se and orthorhombic S₈.", "No moments survive from a start with parallel spins.", "The band gap is indirect, from the zone-boundary point k = (1, 0, 0) to the zone-boundary point k = (1, 0, −0.5). The least direct gap lies at a point near k = (0.58, 0, 0.08). Here k is in the reciprocal axes of the conventional cell."], "on_the_method": {"known_error": "On compounds with a large volume per atom in our tests, it missed measured formation enthalpies by 0.06 eV per atom and volumes by 1.7% on average. Its competing phases and elements may have used any of our builds. Put on one zero, their energies agreed within 0.13 meV per atom in nine of ten, but about one magnetic run in fifty ended in another state."}}, "run_times": {"relaxation_and_ground_state": ["The learned potential PET-MAD, first guess at the structure, which DFT may not use (12 atoms): 13 s on 4 vCPUs (AMD EPYC).", "r²SCAN+rVV10 single point, 2 runs (12 atoms): 12 s (18 k-points) and 30 s (24 k-points, spin-polarised) on 4 vCPUs (Intel Xeon).", "r²SCAN+rVV10 relaxation, 2 runs (12 atoms): 10 s (24 k-points, 7 steps) and 11 s (100 k-points, 2 steps) on 16 vCPUs (AMD EPYC).", "r²SCAN+rVV10 single point with band energies, 2 runs (12 atoms, 24 k-points): 10 s (bands at 74 k-points) and 12 s (bands at 33 k-points) on 16 vCPUs.", "r²SCAN+rVV10+SOC single point with band energies (12 atoms, 18 k-points, bands at 13 k-points): 10 s on 16 vCPUs (AMD EPYC).", "Together these used 18 vCPU-minutes."]}}